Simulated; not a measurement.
{"formula": "Mg3In3Sn", "space_group": "P6_3/m", "property": "relaxed structure and formation energy", "method": {"name": "r²SCAN", "program": "dft", "known_error": "On alloys and other crystals with few anions or none in our tests, it missed measured formation enthalpies by 0.05 eV per atom and volumes by 1.5% on average. Its competing phases and elements may have used any of our builds. Put on one zero, their energies agreed within 0.13 meV per atom in nine of ten, but about one magnetic run in fifty ended in another state."}, "notes": ["A learned potential took the relaxation's first steps, and DFT finished it. No distortion of lower symmetry was looked for, except any that an order of spins or orbitals brings, so the crystal may be unstable against one.", "The values with spin–orbit coupling rest on a further run, with no atom moved. All the others leave it out.", "The hull is built from a list of measured and predicted phases of these elements, in the same method. Most of those were relaxed by a learned potential and then loosely by DFT, which in a few left the potential's cell as it was.", "The states at the Fermi level are averaged over about 0.1 eV.", "The formation energy is relative to hcp Mg, tetragonal In and grey Sn.", "Our list of phases has no other structure of this formula, so none was compared.", "r²SCAN puts grey tin, the reference for Sn, about 0.1 eV per atom too far below white tin, the metal (against the real difference in Mehl et al., arXiv:2010.07168). So a metal's formation energy can be about 0.1 eV too high for each Sn atom, as our fit to measured intermetallics also finds, with a wide scatter. That changes its energy above the hull only where elemental Sn is a competing phase."], "structure": {"cell": {"a": 8.414, "c": 5.53}, "sites": [["Mg", "6h", 0.0478, 0.24, 0.25], ["In", "6h", 0.4632, 0.3651, 0.25], ["Sn", "2c", "1/3", "2/3", 0.25]], "relaxed_in": "r²SCAN", "before_relaxation": {"source": "a calculated one from the Alexandria database", "space_group": "P6_3/m", "cell": {"a": 8.5, "c": 5.568}, "sites": [["Mg", "6h", 0.0462, 0.2382, 0.25], ["In", "6h", 0.4645, 0.3675, 0.25], ["Sn", "2c", "1/3", "2/3", 0.25]]}}, "values": {"formation_energy_eV_per_atom": -0.018, "energy_above_hull_meV_per_atom": 142, "cohesive_energy_eV_per_atom": 2.24, "band_gap_eV": 0.0, "states_at_fermi_level_per_eV_per_atom": 0.45, "unenhanced_sommerfeld_coefficient_mJ_per_K2_per_mol_of_atoms": 1.05, "density_g_per_cm3": 5.25, "volume_Å3_per_atom": 24.22, "magnetic_order": "none", "formation_energy_with_spin_orbit_eV_per_atom": -0.018, "band_gap_with_spin_orbit_eV": 0.0, "states_at_fermi_level_with_spin_orbit_per_eV_per_atom": 0.45, "dimensions_of_bonding": 3, "is_polar": false, "nearest_neighbours_Å": {"Mg–In": 3.06, "Mg–Sn": 3.17}, "neighbours": {"Mg": "5 In at 3.06 to 3.29 Å, 1 Sn at 3.17 Å and 6 Mg (2 at 3.21 and 4 at 3.33 Å) [anticuboctahedron]", "In": "5 Mg at 3.06 to 3.29 Å, 4 In (2 at 3.22 and 2 at 3.43 Å) and 3 Sn (1 at 3.23 and 2 at 3.33 Å) [anticuboctahedron]", "Sn": "3 Mg at 3.17 Å and 9 In (3 at 3.23 and 6 at 3.33 Å) [anticuboctahedron]"}, "lowest_mixture_of_other_formulas": [{"formula": "Mg2In5", "space_group": "P4/mbm", "share_of_atoms": 0.5, "formation_energy_eV_per_atom": -0.096, "structure_is_by_analogy": true}, {"formula": "Mg2Sn", "space_group": "Fm-3m", "share_of_atoms": 0.429, "formation_energy_eV_per_atom": -0.26, "structure_is_from": "the Materials Project"}, {"formula": "In", "share_of_atoms": 0.071}], "energy_above_that_mixture_meV_per_atom": 142}, "notes_on_the_results": {"notes": ["No moments survive from a start with parallel spins."]}, "run_times": {"relaxation_and_ground_state": ["The learned potential PET-MAD, first guess at the structure, which DFT may not use (14 atoms): 15 s on 4 vCPUs (AMD EPYC).", "r²SCAN single point, 2 runs (14 atoms): 18 s (175 k-points, light settings) and 26 s (45 k-points, spin-polarised) on 4 vCPUs (Intel Xeon).", "r²SCAN single point, 2 runs (14 atoms): 10 s (175 k-points, spin-polarised, light settings) and 19 s (324 k-points) on 16 vCPUs (Intel Xeon).", "r²SCAN relaxation (14 atoms, 175 k-points, 5 steps): 19 s on 16 vCPUs (Intel Xeon).", "r²SCAN single point with band energies (14 atoms, 175 k-points, bands at 96 k-points): 17 s on 16 vCPUs (Intel Xeon).", "r²SCAN single point with density of states (14 atoms, 96 k-points, 768-point k-mesh for the density of states): 12 s on 16 vCPUs (Intel Xeon).", "r²SCAN+SOC single point with density of states (14 atoms, 96 k-points, 768-point k-mesh for the density of states): 53 s on 16 vCPUs (Intel Xeon).", "Together these used 39 vCPU-minutes."]}}